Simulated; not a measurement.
{"formula": "Mg2Pd8Ga", "space_group": "C2/m", "property": "optical response and colour of a metal", "method": {"name": "r²SCAN", "program": "dft", "known_error": "In our tests on 21 metals, its reflectance near 633 nm missed the measured one by 4 percentage points in the median, but by 19 to 28 in copper, TiN and AuAl₂, and in an earlier test by 38 in VN."}, "notes": ["The spectrum is that of independent particles, without local fields or spin–orbit coupling. The free electrons' damping isn't calculated, but taken as 0.1 eV. The transitions between bands are smeared by 0.1 eV, and their lifetimes, which would smooth peaks and dips, are left out.", "A reflectance is a flat surface's at normal incidence, and the colour is that of its mirror reflection in daylight. They and ε are means over polarisations. The film is free-standing and has that mean ε, and the sunlight is AM1.5G. The sphere is far smaller than the wavelength, and a value for a range is a mean over photon energy.", "The lowest plasmon is taken as the first energy at which ε₁ rises through zero with an ε₂ under 2, or under 5 if that zero is sharp."], "structure": {"cell": {"a": 13.971, "b": 4.111, "c": 5.947, "beta": 103.56}, "sites": [["Mg", "4i", 0.2814, 0, 0.3443], ["Pd", "4i", 0.0931, 0, 0.448], ["Pd", "4i", 0.1723, 0, 0.9153], ["Pd", "4i", 0.3513, 0, 0.8026], ["Pd", "4i", 0.4627, 0, 0.2607], ["Ga", "2a", 0, 0, 0]], "relaxed_in": "r²SCAN", "starting_structure": "a calculated one from the Alexandria database"}, "values": {"unscreened_plasma_energy_of_free_electrons_eV": 4.26, "least_unscreened_plasma_energy_over_polarisations_eV": 3.35, "polarisation_of_plasmon_and_onset": "in the direction in which the crystal conducts best", "lowest_plasmon_eV": null, "interband_onset_eV": null, "reflectance_percent": {"450 nm": 55, "550 nm": 59, "633 nm": 62, "650 nm": 62}, "permittivity_at_633_nm": {"ε1": -7.5, "ε2": 19}, "interband_ε2": {"0.5 eV": 66, "0.75 eV": 51, "1 eV": 40, "1.25 eV": 30, "1.5 eV": 26, "2 eV": 18, "3 eV": 10, "5 eV": 5.6}, "plasmonic_quality_−ε1/ε2_at_633_nm": 0.4, "colour_CIELAB": {"L*": 81, "a*": 0, "b*": 4, "C*": 4}, "sunlight_absorbed_by_an_opaque_piece_percent": 36, "daylight_through_a_10_nm_film_percent": 26, "width_of_hyperbolic_range_eV": 0.0, "absorption_of_a_small_sphere_in_water_um2_per_um3": {"400 to 700 nm": 19, "700 to 1350 nm": 4.8}, "mean_interband_ε2_from_800_to_2500_nm": 40}, "ground_state": {"method": "r²SCAN", "program": "dft", "energy_above_hull_meV_per_atom": 39, "magnetic_order": "none"}, "notes_on_the_results": {"notes": ["The free electrons' plasma energy is 4.26 eV (4.7 at 32° from c, 4.6 at 19° from a and 3.3 along b). The plasmon is given for light polarised in the direction in which the crystal conducts best. That polarisation's ε₁ first rises through zero at 7.28 eV, but with an ε₂ of 2.7 that is too damped to count as a plasmon. With such a loss a zero counts only if its width is under a fifth of its energy, and this one's width is 6.25 eV. That polarisation has no plasmon up to 24 eV.", "For light polarised in the direction in which the crystal conducts best, the ε₂ of the transitions between bands is already over 1 at 0.3 eV, the lowest energy that is looked at, so no onset is given.", "At 633 nm, depending on the polarisation, the reflectance runs from 60 to 63%, a contrast of 4 points by the unrounded values.", "The absorption of a small sphere of it in water has no strong, clear peak between 0.5 and 5 eV, but rises to 84 μm² per μm³ by 5 eV. The sphere's plasmon needs ε₁ near −3.5 and a small ε₂.", "From 7.03 eV to 7.37 eV, ε₁ is negative for one polarisation and positive for another. But to count as hyperbolic it has to be larger in size than ε₂ in both, and no such range is 0.05 eV wide. Within that stretch it comes nearest at 7.20 eV, where ε is −0.15 + 2.7i at 38° from a and 0.16 + 2.7i along b."]}, "run_times": {"this_property": ["r²SCAN single point with independent-particle optics (11 atoms, 392 k-points, 196-point k-mesh for the optics, 181 bands, k·p interpolation between the k-points): 60 s on 16 vCPUs (AMD EPYC)."]}}